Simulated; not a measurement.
{"formula": "Y2MgCu3Ga4", "space_group": "P-4m2", "property": "plasma frequency and Fermi velocity", "method": {"name": "r²SCAN", "program": "The DFT code and BoltzTraP2 26.3.1", "known_error": "In our tests on 28 metals, its plasma frequencies missed the measured ones by 13% in the median and were mostly too high, most of all in the magnets Fe and FeSn, at 1.7 and 2.6 times the measured."}, "notes": ["BoltzTraP2 interpolated the bands from 765 irreducible k-points. The sums over the Fermi surface are at 300 K, without spin–orbit coupling. The plasma frequency is Drude's, unscreened. All electrons are taken to have one mean free path λ, which isn't calculated. Correlations that make electrons heavier are left out."], "values": {"plasma_frequency_eV": 5.47, "rms_fermi_velocity_1e5_m_per_s": 6.58, "resistivity_times_mean_free_path_1e-16_ohm_m2": 11.4, "lowest_plasma_frequency_eV": 4.54, "highest_plasma_frequency_eV": 5.88, "resistivity_times_mean_free_path_along_best_axis_1e-16_ohm_m2": 9.83, "resistivity_times_mean_free_path_along_worst_axis_1e-16_ohm_m2": 17.0}, "structure": {"cell": {"a": 4.061, "c": 10.742}, "sites": [["Y", "2g", 0, 0.5, 0.2644], ["Mg", "1a", 0, 0, 0], ["Cu", "1b", 0.5, 0.5, 0], ["Cu", "2g", 0, 0.5, 0.6282], ["Ga", "1c", 0.5, 0.5, 0.5], ["Ga", "1d", 0, 0, 0.5], ["Ga", "2g", 0, 0.5, 0.8475]], "relaxed_in": "r²SCAN", "starting_structure": "a calculated one from the Alexandria database"}, "ground_state": {"method": "r²SCAN", "program": "dft", "energy_above_hull_meV_per_atom": 49, "magnetic_order": "none"}, "notes_on_the_results": {"notes": ["The plasma frequency is 5.88 eV in the ab plane and 4.54 along c, with a root mean square of 5.47. On their own k-mesh, these sums have 0.47 states per eV and atom at the Fermi level.", "The resistivity times λ is 9.83 × 10⁻¹⁶ Ω m² in the ab plane and 17.0 along c, with a harmonic mean of 11.4."]}, "run_times": {"this_property": ["r²SCAN single point with band energies (10 atoms, 256 k-points, bands at 50 k-points): 18 s on 4 vCPUs (AMD EPYC).", "r²SCAN single point with band energies, 6 runs (10 atoms, 256 k-points): from 9 s (bands at 126 k-points) to 30 s (bands at 765 k-points) on 16 vCPUs (AMD EPYC), summing to 2.1 min.", "BoltzTraP2, band interpolation and Boltzmann transport, 4 runs (10 atoms, 7 bands): from 7 s (50 irreducible k-points) to 11 s (765 irreducible k-points) on 4 vCPUs (AMD EPYC), summing to 35 s.", "Together these used 38 vCPU-minutes."]}}